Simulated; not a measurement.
{"formula": "CeCu3Mn4O12", "space_group": "Im-3", "property": "relaxed structure and formation energy", "method": {"name": "r²SCAN+U (U = 1 eV on Ce and 1.7 eV on Mn)", "program": "dft", "known_error": "On oxides and halides of Ce and uranium in our tests, it missed measured formation enthalpies by 0.04 eV per atom on average."}, "notes": ["A learned potential took the relaxation's first steps, and DFT finished it. No distortion of lower symmetry was looked for, except any that an order of spins or orbitals brings, so the crystal may be unstable against one.", "The hull is built from a list of measured and predicted phases of these elements, in the same method. Most of those were relaxed by a learned potential and then loosely by DFT, which in a few left the potential's cell as it was.", "The energies of the metals with a U, and of O₂, F₂ and Cl₂, each have a shift that is fitted to measured formation enthalpies.", "The states at the Fermi level are averaged over about 0.1 eV.", "The formation energy is relative to Ce's fitted energy, fcc Cu, Mn's fitted energy and O₂'s fitted energy.", "Our list of phases has no other structure of this formula, so none was compared.", "r²SCAN binds monovalent Cu in oxides too weakly against divalent Cu and the metal, by about 0.1 eV for each Cu atom in our test against measurement. So it makes Cu₂O unstable against CuO and Cu, though the real one is stable.", "r²SCAN+U can choose the wrong magnetic order, or give one to a crystal that really has none."], "caution": "Some of these results are doubtful; see the notes after them.", "values": {"formation_energy_eV_per_atom": -1.88, "energy_above_hull_meV_per_atom": 0, "band_gap_eV": 0.0, "states_at_fermi_level_per_eV_per_atom": 0.21, "unenhanced_sommerfeld_coefficient_mJ_per_K2_per_mol_of_atoms": 0.49, "density_g_per_cm3": 6.28, "volume_Å3_per_atom": 9.82, "magnetic_order": "ferrimagnetic", "kind_of_order_is_decided_in_this_method": true, "net_moment_μB_per_formula_unit": 11.0, "dimensions_of_bonding": 3, "is_polar": false, "nearest_neighbours_Å": {"Mn–O": 1.94, "Cu–O": 1.96, "Ce–O": 2.53}, "neighbours": {"Ce": "12 O at 2.53 Å [CeO₁₂ icosahedron]", "Cu": "8 O (4 at 1.96 and 4 at 2.80 Å) [CuO₄ square, angles 82 to 98°; 4 more O at 3.22 Å]", "Mn": "6 O at 1.94 Å [MnO₆ octahedron]", "O": "2 Mn at 1.94 Å, 2 Cu at 1.96 and 2.80 Å and 1 Ce at 2.53 Å"}, "shortest_distances_of_other_pairs_Å": {"Ce–Mn": 3.17, "Cu–Mn": 3.17, "Ce–Cu": 3.66, "Cu–Cu": 3.66, "Mn–Mn": 3.66}, "lowest_mixture_of_other_formulas": [{"formula": "CuMn4O8", "space_group": "Pmn2_1", "share_of_atoms": 0.65, "formation_energy_eV_per_atom": -1.756, "structure_is_from": "our own calculations"}, {"formula": "CuO", "space_group": "C2/c", "share_of_atoms": 0.2, "formation_energy_eV_per_atom": -0.845, "structure_is_from": "the Materials Project"}, {"formula": "CeO2", "space_group": "Fm-3m", "share_of_atoms": 0.15, "formation_energy_eV_per_atom": -3.768, "structure_is_from": "the Materials Project"}], "energy_above_that_mixture_meV_per_atom": -4}, "structure": {"cell": {"a": 7.323}, "sites": [["Ce", "2a", 0, 0, 0], ["Cu", "6b", 0, 0.5, 0.5], ["Mn", "8c", 0.25, 0.25, 0.25], ["O", "24g", 0, 0.1758, 0.2978]], "relaxed_in": "r²SCAN+U (U = 1 eV on Ce and 1.7 eV on Mn)", "before_relaxation": {"source": "a calculated one from the Materials Project", "space_group": "Im-3", "cell": {"a": 7.432}, "sites": [["Ce", "2a", 0, 0, 0], ["Cu", "6b", 0, 0.5, 0.5], ["Mn", "8c", 0.25, 0.25, 0.25], ["O", "24g", 0, 0.1746, 0.2976]]}}, "notes_on_the_results": {"notes": ["The relaxed crystal is itself among the listed phases, one from the Materials Project, and the Materials Project or the COD lists a sample in its space group.", "The Mn ions lie on a symmetry axis and, by a rough count from the net moment, may have their d level partly filled, and no run started from a Jahn–Teller distortion that alternates from ion to ion. So r²SCAN+U could have missed a gap that needs such a distortion, or an order of the orbitals or charges.", "Occupations of the f and d shells' natural orbitals, out of 1 for each spin, with U = 1 eV on Ce and 1.7 eV on Mn: Ce, majority 0.12 × 3, 0.03 × 3, 0.02 and minority 0.11 × 3, 0.02, 0.01 × 3; Mn, majority 0.99 × 3, 0.63 × 2 and minority 0.24 × 2, 0.11, 0.09 × 2.", "The electrons with a U may settle in several states, and this is the lowest that a search found in this cell.", "The crystal comes out as a metal with its U, which suits insulators: a U favours moments, and an order of charges or orbitals that would open a gap can be missed."]}, "run_times": {"relaxation_and_ground_state": ["r²SCAN+U single point, 14 runs (20 atoms, spin-polarised): from 12 s (3×3×3 k-mesh, light settings) to 78 s (4×4×4 k-mesh) on 4 vCPUs (AMD EPYC), summing to 9.2 min.", "r²SCAN+U single point, 14 runs (spin-polarised): from 36 s (20 atoms, 8×8×8 k-mesh) to 4.1 min (40 atoms, 108 k-points, light settings) on 16 vCPUs (AMD EPYC), summing to 24 min.", "r²SCAN+U search for the lowest filling of the orbitals, 2 runs (20 atoms, 3×3×3 k-mesh, spin-polarised, light settings): 16 s to 6.8 min each on 4 vCPUs (AMD EPYC).", "r²SCAN+U relaxation, 3 runs (20 atoms, 6×6×6 k-mesh, spin-polarised): from 65 s (5 steps) to 3.5 min (7 steps) on 16 vCPUs (AMD EPYC), summing to 5.8 min.", "r²SCAN+U single point with band energies, 3 runs (20 atoms, 8×8×8 k-mesh, spin-polarised): from 42 s (bands at 14 k-points) to 67 s (bands at 90 k-points) on 16 vCPUs (AMD EPYC), summing to 2.7 min.", "Together these used 9.8 vCPU-hours."]}}